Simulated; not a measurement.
{"formula": "LaPuH5", "space_group": "Cc", "property": "band gap", "method": {"name": "HSE06, without phonons or spin–orbit coupling", "program": "dft", "known_error": "In our tests HSE06 closed several narrow gaps, of up to 0.3 eV, and an optical one of 0.75 eV. A zero can also be false where the real crystal has a lower symmetry."}, "notes": ["The run keeps the crystal's symmetry, so it could miss a gap that needs orbitals or charges to order.", "The remaining notes are on the crystal's structure and ground state.", "A partly filled 5f shell has several states in r²SCAN, and a calculation can end in one that is up to 0.1 eV per atom above the lowest, with another gap and another ranking of the magnetic orders. An order of the 5f electrons can distort a crystal far more here than it really does: in our tests it strained a cubic one by 3.5%.", "r²SCAN puts the filled 5f levels of plutonium too high and the empty ones too low, so the real gap may be much wider than r²SCAN's.", "The ground state's two gaps alone don't show whether spin–orbit coupling has inverted the bands.", "r²SCAN can choose the wrong magnetic order, or give one to a crystal that really has none."], "caution": "Some of these results are doubtful; see the notes after them.", "structure": {"cell": {"a": 7.787, "b": 7.796, "c": 6.67, "beta": 125.46}, "sites": [["La", "4a", 0, 0.1234, 0], ["Pu", "4a", 0.0245, 0.3835, 0.5295], ["H", "4a", 0.1184, 0.3633, 0.264], ["H", "4a", 0.1523, 0.1259, 0.7633], ["H", "4a", 0.2459, 0.3965, 0.0123], ["H", "4a", 0.3765, 0.1122, 0.2595], ["H", "4a", 0.3889, 0.3529, 0.767]], "relaxed_in": "r²SCAN", "starting_structure": "a calculated one, made by putting other elements into a structure from the Materials Project or the Crystallography Open Database and relaxing it with the learned potential PET-OMat"}, "values": {"band_gap_eV": 0.0}, "ground_state": {"method": "r²SCAN", "program": "dft", "energy_above_hull_meV_per_atom": 7, "band_gap_eV": 0.24, "band_gap_with_spin_orbit_eV": 0.16, "magnetic_order": "antiferromagnetic"}, "notes_on_the_results": {"notes": ["HSE06 closes the semilocal gap, though in our runs on magnetic salts it nearly always widened so narrow a gap, so its electrons may have settled in another state.", "The valence and conduction bands overlap, by at least 0.36 eV.", "The remaining notes are on the crystal's structure and ground state.", "The crystal's relaxation began in space group I4_1md with 14 atoms in the primitive cell, and didn't keep that symmetry.", "The ground state's moments on plutonium are the spins alone, without the orbital moments that spin–orbit coupling brings. The real moments on plutonium, and their order, may be quite different, or they may vanish."]}, "run_times": {"this_property": ["HSE06 single point with band energies, 2 runs (28 atoms, 3×3×3 k-mesh, bands at 9 k-points, spin-polarised): 24 to 37 min each on 16 vCPUs (Intel Xeon).", "PBEsol+U single point, 3 runs (28 atoms, 8 k-points, spin-polarised): 24 s to 2.6 min each on 4 vCPUs (Intel Xeon), summing to 3.5 min.", "PBEsol+U search for the lowest filling of the orbitals (28 atoms, 8 k-points, spin-polarised, light settings): 4.9 min on 4 vCPUs (Intel Xeon).", "Together these used 17 vCPU-hours."]}}